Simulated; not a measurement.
{"formula": "AgSbI", "space_group": "P-1", "property": "relaxed structure and formation energy", "method": {"name": "r²SCAN+rVV10", "program": "dft", "known_error": "On layered crystals in our tests, it missed measured formation enthalpies by 0.08 eV per atom and volumes by 1.9% on average. Its competing phases and elements may have used any of our builds. Put on one zero, their energies agreed within 0.13 meV per atom in nine of ten, but about one magnetic run in fifty ended in another state."}, "notes": ["The values with spin–orbit coupling rest on a further run, with no atom moved. All the others leave it out.", "The hull is built from a list of measured and predicted phases of these elements, in the same method. Most of those were relaxed by a learned potential and then loosely by DFT, which in a few left the potential's cell as it was.", "In our tests the cohesive energies of 22 transition metals missed by 0.4 eV per atom on average, and a compound carries its elements' errors in proportion.", "The formation energy is relative to fcc Ag, rhombohedral Sb and solid I₂.", "Our list of phases has no other structure of this formula, so none was compared.", "r²SCAN+rVV10 puts Cu's and Ag's filled d levels too high, so such a compound's gap is typically 1 to 2 eV too narrow, and can close."], "caution": "Some of these results are doubtful; see the notes after them.", "values": {"formation_energy_eV_per_atom": -0.117, "energy_above_hull_meV_per_atom": 62, "cohesive_energy_eV_per_atom": 2.59, "band_gap_eV": 0.31, "gap_is_direct": false, "least_direct_gap_eV": 1.13, "density_g_per_cm3": 6.21, "volume_Å3_per_atom": 31.8, "magnetic_order": "none", "formation_energy_with_spin_orbit_eV_per_atom": -0.111, "band_gap_with_spin_orbit_eV": 0.25, "least_direct_gap_with_spin_orbit_eV": 1.03, "dimensions_of_bonding": 2, "is_polar": false, "nearest_neighbours_Å": {"Ag–Sb": 2.77, "Ag–I": 2.8}, "neighbours": {"Ag": "2 Sb at 2.77 and 2.78 Å, 3 I (1 at 2.80, 1 at 2.85 and 1 at 3.08 Å) and 1 Ag at 3.26 Å", "Sb": "2 Ag at 2.77 and 2.78 Å and 2 Sb at 2.88 and 2.89 Å", "I": "3 Ag (1 at 2.80, 1 at 2.85 and 1 at 3.08 Å)"}, "lowest_mixture_of_other_formulas": [{"formula": "AgI", "space_group": "P6_3mc", "share_of_atoms": 0.667, "formation_energy_eV_per_atom": -0.269, "structure_is_from": "the Materials Project"}, {"formula": "Sb", "share_of_atoms": 0.333}], "energy_above_that_mixture_meV_per_atom": 62}, "structure": {"cell": {"a": 4.25, "b": 7.338, "c": 7.384, "alpha": 115.26, "beta": 105.11, "gamma": 99.43}, "sites": [["Ag", "2i", 0.1945, 0.365, 0.2622], ["Sb", "2i", 0.2977, 0.9721, 0.1207], ["I", "2i", 0.1869, 0.352, 0.672]], "relaxed_in": "r²SCAN+rVV10", "before_relaxation": {"source": "a calculated one from the Alexandria database", "space_group": "P-1", "cell": {"a": 4.295, "b": 7.526, "c": 7.755, "alpha": 116, "beta": 96.98, "gamma": 97.51}, "sites": [["Ag", "2i", 0.1227, 0.3333, 0.2697], ["Sb", "2i", 0.2571, 0.9446, 0.0951], ["I", "2i", 0.277, 0.3823, 0.6728]]}}, "notes_on_the_results": {"notes": ["DFT reaches this structure both by itself and after a learned potential has taken the relaxation's first steps. No distortion of lower symmetry was looked for, except any that an order of spins or orbitals brings, so the crystal may be unstable against one.", "With a gap as narrow as this crystal's, r²SCAN+rVV10 can put the wrong valley lowest, as it does in Ge.", "The crystal's relaxation moved far from the starting structure.", "Through its 3 I, Ag shares edges with 2 Ag, and corners with 2 Ag (Ag–I–Ag 98°). That count leaves out Sb.", "The strongest bonds, judged by their lengths, form layers, and the shortest contact between those is Sb–I at 3.92 Å.", "No lower state came from starting with parallel or opposed spins.", "The band gap is indirect, from a point near k = (0, 0.19, −0.29) to a point near k = (−0.43, 0.38, 0.21). The least direct gap lies at a point near k = (−0.41, 0.4, 0.14). Here k is in the reciprocal axes of the conventional cell."]}, "run_times": {"relaxation_and_ground_state": ["The learned potential PET-MAD, first guess at the structure, which DFT may not use (6 atoms): 13 s on 4 vCPUs (Intel Xeon).", "r²SCAN+rVV10 single point, 4 runs (6 atoms): from 11 s (96 k-points, light settings) to 18 s (54 k-points, spin-polarised) on 4 vCPUs (Intel Xeon), summing to 56 s.", "r²SCAN+rVV10 single point, 3 runs (6 atoms): from 5 s (96 k-points, spin-polarised, light settings) to 15 s (360 k-points) on 16 vCPUs, summing to 32 s.", "r²SCAN+rVV10 relaxation, 5 runs (6 atoms): from 6 s (54 k-points, 2 steps) to 31 s (225 k-points, 5 steps) on 16 vCPUs (Intel Xeon), summing to 91 s.", "r²SCAN+rVV10 single point with band energies, 2 runs (6 atoms, 144 k-points): 5 s (bands at 77 k-points) and 17 s (bands at 394 k-points) on 16 vCPUs (AMD EPYC).", "r²SCAN+rVV10 single point with band energies (6 atoms, 144 k-points, bands at 30 k-points): 31 s on 4 vCPUs (Intel Xeon).", "r²SCAN+rVV10+SOC single point with band energies (6 atoms, 96 k-points, bands at 15 k-points): 19 s on 16 vCPUs (AMD EPYC).", "Together these used 50 vCPU-minutes."]}}